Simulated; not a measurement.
{"formula": "CaO", "space_group": "Fm-3m", "property": "the optical frequencies, with the atoms that move in each", "method": {"name": "lattice dynamics at Γ, starting from the crystal as relaxed in r²SCAN+D4", "program": "our DFT code", "run_in": "r²SCAN+D4", "as_run": ["Our DFT code calculated the vibrations at Γ from displacements in r²SCAN+D4, for the relaxed crystal."], "in_general": "The harmonic frequencies at the zone centre of the primitive cell are calculated in the ground state's own method and magnetic order, for a metal or an insulator. They leave out the longitudinal shift, anharmonicity and the rest of the zone, so they can't show that a crystal is stable. Against 15 or more crystals' measurements, r²SCAN's and HSE06's highest frequency was typically 2 or 3% off, more if soft. Our DFT code gives the force constants, or VASP the forces on displaced atoms, from which our own scripts take them. The scripts impose the crystal's symmetry and the acoustic sum rule, and find the modes."}, "notes": ["Our DFT code calculated the vibrations at Γ from displacements in r²SCAN+D4, for the relaxed crystal."], "structure": {"cell": {"a": 4.784}, "sites": [["Ca", "4a", 0, 0, 0], ["O", "4b", 0.5, 0.5, 0.5]], "relaxed_in": "r²SCAN+D4", "starting_structure": "a measured one from the Crystallography Open Database"}, "values": {"lowest_optical_vibration_at_Γ_in_cm⁻¹": 288, "highest_vibration_at_Γ_without_the_longitudinal_shift_in_cm⁻¹": 288}, "notes_on_the_results": {"notes": ["Optical vibrations at Γ in cm⁻¹: 288 (×3). Its kinetic energy is 71% O and 29% Ca. In a polar crystal these are the transverse frequencies.", "Each element's frequency in cm⁻¹, if one of its atoms moved in every primitive cell, all in step, with the other atoms held, as a root mean square over sites and directions: Ca 154 and O 243. That leaves out the forces between an atom and its own copies, the nearest 3.4 Å away, so an atom that moved alone could be far faster. The root mean square of all the frequencies at Γ, with the three acoustic ones as zero, is 203 cm⁻¹."]}, "run_times": {"this_calculation": ["Our DFT code, r²SCAN+D4 finite-difference Γ-point phonons with their ground state (2 atoms, 7×7×7 k-mesh): 13 s on 4 vCPUs (Intel Xeon)."]}}